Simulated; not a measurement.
{"formula": "Ca5CuGa4", "space_group": "P4/mmm", "property": "Bader charges", "method": {"name": "r²SCAN, with Bader's analysis of the density", "program": "our DFT code", "known_error": "In our tests on over 100 crystals, our DFT code's and VASP's mean charges of an element differed by 0.01 e in the median, and by about 0.3 e at most, in perchlorates, where our DFT code's match a calculation with all the electrons."}, "notes": ["A Bader charge is not an oxidation state: in a salt it's usually smaller, and in an alloy it also counts how the atoms share the space.", "Our own script averages the atoms' charges, and gives any maximum of the density on a bond between two like atoms of a non-metal or metalloid to those atoms.", "Electrons between the atoms, as in an electride, count as an atom's unless the density has a maximum there."], "values": {"mean_charges_e": {"Ca": 1.3, "Cu": -1.28, "Ga": -1.3}, "mean_basin_volumes_Å3": {"Ca": 14.8, "Cu": 30.6, "Ga": 33.5}}, "structure": {"cell": {"a": 3.628, "c": 18.119}, "sites": [["Ca", "1a", 0, 0, 0], ["Ca", "2g", 0, 0, 0.2017], ["Ca", "2g", 0, 0, 0.4034], ["Cu", "1d", 0.5, 0.5, 0.5], ["Ga", "2h", 0.5, 0.5, 0.1028], ["Ga", "2h", 0.5, 0.5, 0.3016]], "relaxed_in": "r²SCAN", "starting_structure": "a calculated one from the Alexandria database"}, "ground_state": {"method": "r²SCAN", "program": "our DFT code", "energy_above_hull_meV_per_atom": 86, "magnetic_order": "none"}, "run_times": {"this_property": ["Our DFT code, r²SCAN single point with Bader charges (10 atoms, 392 k-points): 31 s on 4 vCPUs (AMD EPYC)."]}}